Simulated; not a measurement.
{"formula": "Ca2AlMoO6", "space_group": "P2_1/c", "property": "lattice thermal conductivity", "of": {"temperature_K": 600}, "method": {"name": "the phonons' Boltzmann equation with three-phonon, four-phonon and isotope scattering but none by spins, and wave-like tunnelling between branches, on forces from r²SCAN+U", "program": "The DFT code, phono3py 4.13 and FourPhonon 1.3, with our own scripts for the force constants", "known_error": "Our test against measurement left out runs that failed such a check."}, "notes": ["The crystal is taken as perfectly ordered, and any mixing of its elements on one kind of site, as in a solid solution, would usually lower the conductivity, and greatly if their masses differ widely.", "The forces are those of the ferromagnetic state that was calculated, at 0 K. Heat that the spins carry is left out, and so is their scattering of phonons. That scattering would lower the lattice's part, above all where the spins are disordered. In our test at 300 K, MnF₂, MnO and MnTe, and NiO and Fe₂O₃ with a U, came out at 0.7 to 1.4 times their measured conductivities, but Cr₂O₃ at 3.4 times.", "An element's sites are numbered in the order in which the structure lists them.", "Wavevectors q are in the reciprocal axes of the conventional cell.", "The remaining notes are on the crystal's structure and ground state.", "The gap in r²SCAN+U may be too narrow, but a U on Mo or W can also open a gap in a crystal that is really a metal.", "r²SCAN+U can choose the wrong magnetic order, or give one to a crystal that really has none.", "A U can give moments to a compound with one d electron that really has none, as it does the metal SrVO₃, and VO₂, whose ions really pair."], "caution": "Some of these results are doubtful; see the notes after them.", "structure": {"cell": {"a": 5.328, "b": 5.372, "c": 9.264, "beta": 124.63}, "sites": [["Ca", "4e", 0.2402, 0.0378, 0.7467], ["Al", "2a", 0, 0, 0], ["Mo", "2d", 0.5, 0, 0.5], ["O", "4e", 0.1635, 0.2191, 0.4603], ["O", "4e", 0.2566, 0.7148, 0.4651], ["O", "4e", 0.3144, 0.0164, 0.2427]], "relaxed_in": "r²SCAN+U (U = 2.7 eV on Mo)", "starting_structure": "a calculated one from the Alexandria database"}, "values": {"conductivity_W_per_m_K": null}, "ground_state": {"method": "r²SCAN+U", "program": "dft", "energy_above_hull_meV_per_atom": 8, "magnetic_order": "ferromagnetic"}, "notes_on_the_results": {"notes": ["The conductivity isn't settled, since the fitted force constants miss the cubic forces by 32.7%, where the limit is 25%. That is a failure of the fit, which in a magnet or a metal can come of the electrons changing their state as the atoms move.", "The solution itself came to 3.43 W/(m K), as a mean over directions. That and the figures below may be far off, and count as no values. The force constants were fitted to the forces in 70 randomly displaced supercells, with Born charges found by perturbation theory with PBEsol+U, on the crystal as relaxed in that, with a U of 4.38 eV on Mo.", "By direction, the solution came to 3.40 W/(m K) along a, 3.38 along b and 3.28 along c, and its principal values are 3.24, 3.38 and 3.68. The lowest lies 18° from c.", "The heat capacity is 3.52 MJ/(m³ K). In displacements as large as classical thermal motion's, the cubic forces are 21% of the harmonic ones. The strongest bonds set that figure, which says little of a loosely held atom. Over all the modes, most of which carry little heat, the phonons' widths are on average 4.7% of their frequencies. Four-phonon collisions make 10% of the scattering of those that carry the heat.", "Half of the heat is carried by phonons below 89 cm⁻¹, and nine tenths below 341, in a spectrum that reaches 825. Half is carried by free paths of over 12 nm, in modes that hold 0.54% of the heat capacity. Half is carried by phonons that are faster than 4.1 km/s, and half by those that live longer than 2.9 ps. These medians follow whichever modes still carry the heat, so more scattering can raise them.", "By frequency, in steps of 50 cm⁻¹ from zero, the shares of the heat are 18, 42, 14, 6, 6, 3, 2, 2, 2 and 2%, with 5% above 500. By branch, counted from the lowest at each wavevector, the first 6 carry 18, 26, 24, 2, 3 and 1%, and the other 54 together 26%.", "These are the 8 modes with the largest shares of the heat on this mesh of 405 wavevectors, each with its number of equivalent wavevectors, its frequency, speed and lifetime, and their joint share: branch 3 at q = (1/9, 0, 0), ×2, 70 cm⁻¹, 8.1 km/s, 8.3 ps, 4.1%; branch 3 at q = (0, 1/9, 1/5), ×4, 94 cm⁻¹, 8.1 km/s, 3.9 ps, 3.1%; branch 3 at q = (1/9, 0, −1/5), ×2, 63 cm⁻¹, 7.6 km/s, 6.8 ps, 2.9%; branch 3 at q = (0, 1/9, 0), ×2, 55 cm⁻¹, 7.7 km/s, 7.0 ps, 2.6%; branch 3 at q = (1/9, 1/9, 0), ×4, 91 cm⁻¹, 7.9 km/s, 3.4 ps, 2.5%; branch 2 at q = (0, 1/9, 0), ×2, 36 cm⁻¹, 5.2 km/s, 14 ps, 2.4%; branch 3 at q = (0, 0, 1/5), ×2, 74 cm⁻¹, 8.1 km/s, 4.7 ps, 2.3%; branch 3 at q = (1/9, 1/9, −1/5), ×4, 83 cm⁻¹, 7.5 km/s, 3.3 ps, 2.2%. The modes nearest Γ also stand for the longer waves that the mesh misses, so their shares, and those of the lowest frequencies, depend on the mesh.", "It would be 8% higher without four-phonon scattering, the same with one isotope of each element, and the same by relaxation times, which treat every collision as resisting the flow. Tunnelling between modes gives 30% of it, or 1.0 W/(m K), which is left out of the shares of the heat above. Our own correction for the longest sound waves, which phono3py's mesh samples poorly, gives 12% of the conductivity. In grains of 100 nm, whose walls scatter every phonon, it is 3.01 W/(m K), or 88% as much. That includes 1.0 W/(m K) of tunnelling, which was calculated again with the walls' scattering added to the modes' widths. Of the heat in those grains, tunnelling aside, half is carried below 94 cm⁻¹ and nine tenths below 384, and the lowest three branches carry 62%. With tunnelling, the conductivity within such a grain is 3.01 W/(m K) along a, 2.99 along b and 2.88 along c. Tunnelling isn't calculated again for the mean values without four-phonon scattering and with one isotope of each element, but is held at 1.0 W/(m K).", "By the fitted force constants, the lowest optical mode at Γ is 133 cm⁻¹, moving the atoms mostly along a, with 44% of its kinetic energy on Mo, 32% on Ca and 21% on O (13% on O1); and the lowest mode of the waves that double the cell, at q = (0, 0, 1/2), is 87 cm⁻¹, with 37% of its kinetic energy on Mo, 30% on O (14% on O1) and 26% on Ca. A mode can be low because its atoms are heavy, so these shares needn't show which atom is held most loosely.", "At 600 K its phonons are strongly damped. Heat then also shifts their frequencies, which is left out, and can change the value by a third or more.", "A separate calculation of its harmonic spectrum, by frozen waves, found no imaginary mode at its own wavevectors."]}, "run_times": {"this_property": ["Drawing of randomly displaced supercells: 3 s on 4 vCPUs (AMD EPYC).", "r²SCAN+U single point, 74 runs (spin-polarised): from 30 s (60 atoms, 12 k-points) to 4.1 min (100 atoms, 12 k-points) on 16 vCPUs (AMD EPYC), summing to 93 min.", "PBEsol+U single point, 4 runs (20 atoms, spin-polarised): from 8 s (24 k-points, light settings) to 19 s (48 k-points) on 4 vCPUs (AMD EPYC), summing to 52 s.", "PBEsol+U single point (20 atoms, 200 k-points, spin-polarised): 16 s on 16 vCPUs (AMD EPYC).", "PBEsol+U search for the lowest filling of the orbitals, 2 runs (20 atoms, 12 k-points, spin-polarised, light settings): 11 s to 1.8 min each on 4 vCPUs (AMD EPYC).", "PBEsol+U relaxation (20 atoms, 48 k-points, spin-polarised, 7 steps): 13 s on 16 vCPUs (AMD EPYC).", "PBEsol+U single point with band energies, 3 runs (20 atoms, 200 k-points, spin-polarised): from 16 s (bands at 40 k-points) to 25 s (bands at 98 k-points) on 16 vCPUs (AMD EPYC), summing to 58 s.", "PBEsol+U DFPT permittivity and Born charges with their ground state (20 atoms, 96 k-points, further k-points of its own for the field's response, spin-polarised): 1.8 min on 16 vCPUs (AMD EPYC).", "phono3py and FourPhonon, phonon Boltzmann transport with three-phonon scattering and randomly sampled four-phonon processes, after a fit of force constants to given forces (20 atoms, 405 three-phonon q-points): 6.1 min on 16 vCPUs (AMD EPYC).", "Together these used 27 vCPU-hours."]}}